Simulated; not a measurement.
{"formula": "ScZrNiCu", "space_group": "F-43m", "property": "plasma frequency and Fermi velocity", "method": {"name": "r²SCAN", "program": "The DFT code and BoltzTraP2 26.3.1", "known_error": "In our tests on 28 metals, its plasma frequencies missed the measured ones by 13% in the median and were mostly too high, most of all in the magnets Fe and FeSn, at 1.7 and 2.6 times the measured."}, "notes": ["BoltzTraP2 interpolated the bands from 256 irreducible k-points. The sums over the Fermi surface are at 300 K, without spin–orbit coupling. The plasma frequency is Drude's, unscreened. All electrons are taken to have one mean free path λ, which isn't calculated. Correlations that make electrons heavier are left out."], "values": {"plasma_frequency_eV": 3.67, "rms_fermi_velocity_1e5_m_per_s": 3.5, "resistivity_times_mean_free_path_1e-16_ohm_m2": 13.6}, "structure": {"cell": {"a": 6.418}, "sites": [["Sc", "4a", 0, 0, 0], ["Zr", "4b", 0.5, 0.5, 0.5], ["Ni", "4c", 0.25, 0.25, 0.25], ["Cu", "4d", 0.75, 0.75, 0.75]], "relaxed_in": "r²SCAN", "starting_structure": "a calculated one from the Open Quantum Materials Database"}, "ground_state": {"method": "r²SCAN", "program": "dft", "energy_above_hull_meV_per_atom": 74, "magnetic_order": "none"}, "notes_on_the_results": {"notes": ["On their own k-mesh, these sums have 0.70 states per eV and atom at the Fermi level."]}, "run_times": {"this_property": ["r²SCAN single point with band energies, 5 runs (4 atoms, 9×9×9 k-mesh): from 11 s (bands at 47 k-points) to 25 s (bands at 320 k-points) on 4 vCPUs (Intel Xeon), summing to 87 s.", "BoltzTraP2, band interpolation and Boltzmann transport, 3 runs (4 atoms, 4 bands): from 6 s (120 irreducible k-points) to 7 s (47 irreducible k-points) on 4 vCPUs (AMD EPYC), summing to 19 s.", "Together these used 7.1 vCPU-minutes."]}}